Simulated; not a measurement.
{"formula": "C11H15N5S", "space_group": "P-1", "property": "refractive index and optical absorption", "method": {"name": "r²SCAN+rVV10 by independent particles, moved to HSE06's gap, without excitons, local fields, phonons or spin–orbit coupling", "program": "dft", "known_error": "In our tests on three crystals of molecules or rare-gas atoms the refractive index was 6 to 9% too high, partly because their relaxed cells are denser than the measured ones."}, "notes": ["Local fields, which are strong in a molecule or a molecular ion, would lower the index most along its bonds, and can halve the birefringence.", "The onsets rest on HSE06's gap, which is too narrow in such crystals, and leave out excitons, which lower a real edge and so take back much of that error, or reverse it. In our two tests, that gap lay 0.3 and 0.4 eV above the measured edge of absorption.", "The remaining notes are on the crystal's structure and ground state.", "In a crystal of molecules, the gap in r²SCAN+rVV10 was typically 35 to 45% narrower than by G₀W₀ in our tests."], "values": {"refractive_index_at_long_wavelengths": 1.76, "electronic_permittivity": 3.09, "refractive_index_at_589_nm": 1.79, "refractive_index_at_589_nm_by_polarisation": {"at 52° from c": 1.64, "at 29° from b": 1.79, "at 21° from a": 1.94}, "birefringence_at_long_wavelengths": 0.274, "birefringence_at_589_nm": 0.303, "abbe_number": 29, "onset_of_direct_absorption_at_1_per_μm_eV": 4.21, "onset_above_band_gap_eV": 0.14, "onset_of_direct_absorption_at_10_per_μm_eV": 5.23, "direct_absorption_at_589_nm_per_μm": 0, "efficiency_of_an_ideal_solar_cell_0.5_μm_thick_by_direct_absorption_percent": 0.0}, "structure": {"cell": {"a": 7.46, "b": 9.557, "c": 9.649, "alpha": 115.25, "beta": 104.8, "gamma": 96.27}, "sites": [["C", "2i", 0.0036, 0.0922, 0.3772], ["C", "2i", 0.0185, 0.0399, 0.7914], ["C", "2i", 0.0903, 0.5016, 0.8336], ["C", "2i", 0.1234, 0.7444, 0.2243], ["C", "2i", 0.2482, 0.3857, 0.4639], ["C", "2i", 0.3491, 0.3265, 0.3431], ["C", "2i", 0.4341, 0.3405, 0.1357], ["C", "2i", 0.4436, 0.2065, 0.3348], ["C", "2i", 0.4446, 0.7792, 0.25], ["C", "2i", 0.4678, 0.8488, 0.7812], ["C", "2i", 0.4713, 0.7802, 0.8827], ["H", "2i", 0.075, 0.6221, 0.8635], ["H", "2i", 0.1143, 0.9395, 0.5852], ["H", "2i", 0.1008, 0.9865, 0.1706], ["H", "2i", 0.1529, 0.244, 0.7891], ["H", "2i", 0.1506, 0.0496, 0.8803], ["H", "2i", 0.1372, 0.1076, 0.468], ["H", "2i", 0.1473, 0.4609, 0.7333], ["H", "2i", 0.1917, 0.5042, 0.9393], ["H", "2i", 0.2111, 0.5512, 0.2356], ["H", "2i", 0.2481, 0.5107, 0.5004], ["H", "2i", 0.3157, 0.3732, 0.571], ["H", "2i", 0.3963, 0.9438, 0.7913], ["H", "2i", 0.4003, 0.8171, 0.9727], ["H", "2i", 0.4312, 0.3987, 0.0603], ["H", "2i", 0.4447, 0.1565, 0.4168], ["N", "2i", 0.0289, 0.1939, 0.7947], ["N", "2i", 0.0966, 0.5979, 0.2102], ["N", "2i", 0.2938, 0.8333, 0.2528], ["N", "2i", 0.3446, 0.3924, 0.2447], ["N", "2i", 0.4078, 0.2532, 0.7503], ["S", "2i", 0.0049, 0.7161, 0.616]], "relaxed_in": "r²SCAN+rVV10", "starting_structure": "a measured one from the Crystallography Open Database"}, "ground_state": {"method": "r²SCAN+rVV10", "program": "dft", "energy_above_hull_meV_per_atom": 181, "magnetic_order": "none"}, "notes_on_the_results": {"notes": ["Every transition is moved up by 0.94 eV, which makes the least direct gap 4.10 eV, as in HSE06. The band gap in HSE06 is 4.08 eV, and without phonons nothing is absorbed between the two.", "The transition across r²SCAN+rVV10's least direct gap, at Γ, is forbidden or nearly so: its Kane energy 2|p|²/m is under 0.01 eV. The first transition at that point whose mean Kane energy is 1 eV or more lies 1.63 eV higher.", "Some polarisation reaches 1 per μm at 4.17 eV, and at 5.15 eV all of them do, a spread of 0.97 eV. The first polarisation lies at 21° from a and the last at 53° from b, 90° apart. In between, the strongest absorption falls back to 1.9 per μm, at 4.60 eV.", "Up to 11 eV, the mean ε₂, smoothed by 0.1 eV, has peaks of 2.8 at 5.7 eV, 5.3 at 6.2 eV and 1.9 at 8.2 eV.", "The remaining notes are on the crystal's structure and ground state.", "Its volume ends 7% smaller than in the measured structure from which it began. The calculation leaves out thermal and zero-point expansion."]}, "run_times": {"this_property": ["HSE06 single point with band energies (64 atoms, 12 k-points, bands at 6 k-points): 1.8 min on 16 vCPUs (Intel Xeon).", "r²SCAN+rVV10 single point with independent-particle optics (64 atoms, 36 k-points, 237 bands, k·p interpolation between the k-points): 67 s on 16 vCPUs (Intel Xeon).", "r²SCAN+rVV10 single point with independent-particle optics (64 atoms, 36 k-points, 1 k-point for the optics, 88 empty bands): 21 s on 16 vCPUs (AMD EPYC).", "Together these used 52 vCPU-minutes."]}}